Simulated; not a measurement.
{"formula": "C6H10Cl2N2O", "space_group": "P-1", "property": "band gap", "method": {"name": "HSE06, without phonons or spin–orbit coupling, but for the values that name the coupling", "program": "dft", "known_error": "In our tests on crystals of molecules or rare-gas atoms, HSE06's gap was 2 to 4.6 eV narrower than our G₀W₀'s and 3.8 narrower than one measured band gap, though 0.3 above one edge of absorption."}, "notes": ["Coordinates of k are in the reciprocal axes of the conventional cell."], "values": {"band_gap_eV": 4.58, "gap_type": "indirect", "valence_top_at": "zone-boundary point k = (0.5, 0, 0.5)", "conduction_bottom_at": "zone-boundary point k = (0.5, 0.5, 0.5)", "least_direct_gap_eV": 4.62, "least_direct_gap_at": "zone-boundary point k = (0.5, 0, 0.5)", "band_gap_with_spin_orbit_eV": 4.58}, "structure": {"cell": {"a": 4.825, "b": 7.841, "c": 11.904, "alpha": 71.62, "beta": 79.31, "gamma": 73.58}, "sites": [["C", "2i", 0.0117, 0.338, 0.2542], ["C", "2i", 0.0453, 0.4795, 0.1506], ["C", "2i", 0.1787, 0.3631, 0.8772], ["C", "2i", 0.2519, 0.6431, 0.6737], ["C", "2i", 0.4341, 0.3459, 0.8014], ["C", "2i", 0.4755, 0.4859, 0.6992], ["H", "2i", 0.1516, 0.2534, 0.9578], ["H", "2i", 0.1412, 0.808, 0.5082], ["H", "2i", 0.1653, 0.8301, 0.233], ["H", "2i", 0.2463, 0.4654, 0.0921], ["H", "2i", 0.2312, 0.9212, 0.5906], ["H", "2i", 0.2697, 0.8437, 0.087], ["H", "2i", 0.3229, 0.5268, 0.3592], ["H", "2i", 0.387, 0.1764, 0.2281], ["H", "2i", 0.4306, 0.937, 0.1558], ["H", "2i", 0.4914, 0.7788, 0.5251], ["O", "2i", 0.2189, 0.1823, 0.2906], ["N", "2i", 0.2824, 0.7961, 0.5691], ["N", "2i", 0.3408, 0.825, 0.1685], ["Cl", "2i", 0.1379, 0.2041, 0.5983], ["Cl", "2i", 0.2917, 0.8727, 0.8997]], "relaxed_in": "r²SCAN+rVV10", "starting_structure": "a measured one from the Crystallography Open Database"}, "ground_state": {"method": "r²SCAN+rVV10", "program": "dft", "energy_above_hull_meV_per_atom": 164, "band_gap_eV": 3.77, "magnetic_order": "none"}, "notes_on_the_results": {"notes": ["Spin–orbit coupling doesn't change the gap in r²SCAN on this structure, and so is taken not to change HSE06's."]}, "run_times": {"this_property": ["HSE06 single point with band energies (42 atoms, 16 k-points, bands at 4 k-points): 32 s on 16 vCPUs (AMD EPYC).", "r²SCAN single point, 2 runs (42 atoms): 5 s (24 k-points) and 12 s (120 k-points) on 16 vCPUs (AMD EPYC).", "r²SCAN single point with band energies, 3 runs (42 atoms, 24 k-points): from 9 s (bands at 45 k-points) to 17 s (bands at 132 k-points) on 16 vCPUs, summing to 36 s.", "r²SCAN+SOC single point with band energies (42 atoms, 24 k-points, with a search for the band edges over many further k-points): 27 s on 16 vCPUs (Intel Xeon).", "Together these used 30 vCPU-minutes.", "Of these, the runs added for a study of the band edges with spin–orbit coupling (methods run: r²SCAN, r²SCAN+SOC) used 21 vCPU-minutes.", "A calculation may also rest on runs that weren't added for it."]}}